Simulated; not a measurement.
{"guest": "Cl", "face": "NiAl(100)", "about": "Cl in place of Al, from the face inwards. That bears on whether it gathers at the face of a growing film of NiAl, or is buried in it. The face was cut from the crystal with a = 2.88 Å, with Al outermost.", "method": "Plane-wave PAW DFT in VASP 6.6.1, with its usual datasets at 450 eV. rev-vdW-DF2 made the structures, from the proposals of the learned potential PET-MAD. RPBE, BEEF-vdW and r²SCAN+rVV10 are single points on those, with all lengths scaled to each one's own lattice. The face is an ideal one, in a small cell with no other defect, and energies are electronic unless they say otherwise. The slab is Al40Ni32, 11.5 Å thick with its lowest 24 atoms held, in a cell of 0.66 nm² by 25 Å. Its k-mesh is 3×3 for structures and 4×4 shifted for energies, which are extrapolated from a Gaussian smearing of 0.2 eV, and have a dipole correction. The slab's runs have no spin, and each state was tested for a magnet from one start in rev-vdW-DF2. Against rev-vdW-DF2's, lengths are +1.3% in RPBE, +0.7% in BEEF-vdW, -0.7% in r²SCAN+rVV10. The guest is counted from HCl less ½ H2, in the gas, and the atom that it replaces from solid Al, which needn't be in equilibrium with this compound.", "search": "One Al atom was replaced in each of 3 of its planes. At each site, PET-MAD relaxed 32 starts up to 1.5 Å off the site, and DFT the lowest one or two that stayed within 2.4 Å of it and left the other atoms on theirs. Any structure in which whole planes of the film had slid was set aside, even if lower, since these values are for the unfaulted film. The guest may be lower between the atoms, on top of the face, or where a neighbour has filled the site, none of which is sought here, and nor is any barrier.", "known_errors": ["Our check against measurements, mostly quoted ones, had only lone atoms in pure metals, with no halogen and only two on a lattice site. It added the interstitials' zero-point energies. For the deepest H's energy against the enthalpy of solution in the bulk, in 14 cases (H), rev-vdW-DF2 was off by a mean 0.11 eV (24% of their mean size), and by 21% in the changes between them, which met our mark. The first figure is 42% in RPBE, 52% in BEEF-vdW and 23% in r²SCAN+rVV10. For the face's state against the deepest, beside the enthalpy of segregation, in 15 cases (C, S, Si and H), rev-vdW-DF2 was off by a mean 0.29 eV (23% of their mean size), and by 56% in the changes between them, which missed our mark. The first figure is 25% in RPBE, 25% in BEEF-vdW and 30% in r²SCAN+rVV10. Those on a lattice site were off by 0.70 eV (50%) and 0.75 eV (79%), against measurements that we had marked beforehand as weak.", "In random samples, the differences between a case's states and tops moved by a mean 0.01 eV (1% of their mean size) and at most 0.10 eV, in 174 cases, with two more k-points each way in rev-vdW-DF2. Lone atoms' formation energies then moved by a mean 0.01 eV (1% of their mean size) and at most 0.14 eV, in 171 cases. The Bader charges' grid wasn't tested.", "Our DFT code, a second code with its own datasets, differed on the energies between states and tops by a mean 0.02 eV (1% of their mean size) and at most 0.14 eV, in 122 cases, and in r²SCAN+rVV10 by a mean 0.02 eV (1% of their mean size) and at most 0.15 eV, in 122 cases. It didn't repeat the formation energies.", "On lattice sites, a larger slab moved those differences in rev-vdW-DF2 by a mean 0.11 eV (13% of their mean size) and at most 0.53 eV, in 18 cases, and the formation energies by a mean 0.09 eV (5% of their mean size) and at most 0.59 eV, in 20 cases.", "Between the atoms, a larger slab moved those differences in rev-vdW-DF2 by a mean 0.08 eV (4% of their mean size) and at most 0.37 eV, in 9 cases, and the formation energies by a mean 0.05 eV (4% of their mean size) and at most 0.20 eV, in 9 cases.", "With three times the starts, on the same potential, 1 of 119 states and 1 of 15 tops were new or over 0.05 eV lower."], "sites": [{"site_under_the_outermost_atoms_Å": 0.0, "outcome": "No minimum was found with the guest on that site. DFT's starts ended 2 with the guest over 2.4 Å from the site."}, {"site_under_the_outermost_atoms_Å": 2.9, "the_guest_lies": "in the site", "formation_energy_eV": {"rev-vdW-DF2": 3.87, "RPBE": 4.48, "BEEF-vdW": 4.26, "r²SCAN+rVV10": 4.61, "range": "0.74 eV, 17% of their mean size", "signs": "agree"}, "energy_over_that_at_5.7_Å_eV": {"rev-vdW-DF2": -0.48, "RPBE": -0.49, "BEEF-vdW": -0.44, "r²SCAN+rVV10": -0.49, "range": "0.05 eV, 11% of their mean size", "signs": "agree"}, "in_rev-vdW-DF2": {"move_off_the_site_Å": 0.39, "height_over_the_clean_face's_outermost_atoms_Å": -3.24, "nearest_neighbours_Å": {"Ni": [2.38, 2.38, 2.38, 2.38], "Al": [2.59, 2.83, 2.9, 2.9]}, "bader_charge_e": -0.72, "largest_move_of_a_film_atom_Å": 0.42, "it_and_its_neighbours_Å": "Cl 0.00 0.00 -3.24; Ni 0.02 2.12 -4.32; Ni -2.13 -0.03 -4.32; Ni 2.13 0.02 -4.32; Ni -0.02 -2.13 -4.32; Al 0.00 0.00 -5.83; Al 0.00 0.00 -0.42; Al -2.02 2.02 -2.77; Al 2.02 -2.02 -2.77"}}, {"site_under_the_outermost_atoms_Å": 5.7, "the_guest_lies": "in the site", "formation_energy_eV": {"rev-vdW-DF2": 4.36, "RPBE": 4.97, "BEEF-vdW": 4.7, "r²SCAN+rVV10": 5.09, "range": "0.73 eV, 15% of their mean size", "signs": "agree"}, "in_rev-vdW-DF2": {"move_off_the_site_Å": 0.25, "height_over_the_clean_face's_outermost_atoms_Å": -5.66, "nearest_neighbours_Å": {"Ni": [2.46, 2.47, 2.48, 2.48, 2.72, 2.72, 2.73, 2.74], "Al": [2.71, 2.91, 2.92, 2.94, 2.96]}, "bader_charge_e": -0.63, "largest_move_of_a_film_atom_Å": 0.17, "it_and_its_neighbours_Å": "Cl 0.00 0.00 -5.66; Ni -0.17 1.95 -4.16; Ni 1.95 -0.18 -4.16; Ni -0.17 1.95 -7.18; Ni 1.95 -0.18 -7.18; Al 1.92 1.91 -5.68; Ni -2.27 -0.17 -4.17; Ni -0.16 -2.27 -4.17; Ni -2.27 -0.17 -7.18; Ni -0.16 -2.27 -7.18; Al -2.23 1.88 -5.68; Al 1.88 -2.23 -5.68; Al -0.18 -0.19 -2.73; Al -0.17 -0.17 -8.60"}}], "doubts": ["Some of these results are doubtful; see the notes after them."], "notes_on_the_results": {"doubts": ["The clean slab may be a magnet, as its test with spin gave no usable energy.", "The state at 2.9 Å may be a magnet, as its test with spin gave no usable energy."]}, "run_times": ["rev-vdW-DF2 single points on a crystal at several volumes in VASP, 2 runs (1 to 2 atoms): 364 to 381 s each on 16 vCPUs (AMD EPYC).", "RPBE single points on a crystal at several volumes in VASP, 2 runs (1 to 2 atoms): 19 to 28 s each on 16 vCPUs (AMD EPYC).", "BEEF-vdW single points on a crystal at several volumes in VASP, 2 runs (1 to 2 atoms): 347 to 385 s each on 16 vCPUs (AMD EPYC).", "r²SCAN+rVV10 single points on a crystal at several volumes in VASP, 2 runs (1 to 2 atoms): 86 to 100 s each on 16 vCPUs (AMD EPYC).", "a search with the learned potential PET-MAD, 4 runs (72 atoms): 48 to 95 s each on 16 vCPUs (AMD EPYC, Intel Xeon).", "rev-vdW-DF2 relaxation of a slab in VASP, with the learned potential PET-MAD choosing the steps, 7 runs (72 atoms): 341 to 1,743 s each on 16 vCPUs (AMD EPYC, Intel Xeon).", "rev-vdW-DF2 single point on a slab in VASP, with Bader's charges by critic2, 4 runs (72 atoms): 407 to 575 s each on 16 vCPUs (AMD EPYC, Intel Xeon).", "RPBE, BEEF-vdW and r²SCAN+rVV10 single points on a slab in VASP, 3 runs (72 atoms): 2,121 to 2,799 s each on 16 vCPUs (AMD EPYC, Intel Xeon).", "rev-vdW-DF2 test for spin in VASP, 3 runs (72 atoms): 4,390 to 6,258 s each on 16 vCPUs (AMD EPYC).", "rev-vdW-DF2 relaxation of a molecule, and its single points in four functionals, in VASP, 2 runs (2 atoms): 132 to 182 s each on 16 vCPUs (AMD EPYC)."]}